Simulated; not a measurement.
{"formula": "BaCaAl", "space_group": "I4mm", "property": "orbital make-up of the electronic states", "method": {"name": "r²SCAN, with Löwdin's projections of the states", "program": "our DFT code", "known_error": "In our tests on 61 crystals, our DFT code and VASP agreed within 0.05 eV on a centre and 1 point on a share nine times in ten, but another choice of orbitals often changes a share by 10 to 60% of itself, and typically moves a centre by 0.1 eV, or by 0.3 for an early metal's d and 0.7 for a metal's p."}, "notes": ["Our DFT code projects the states on free atoms' orbitals, made orthogonal by Löwdin's method, and our own script averages over energy, so counts and shares are approximate.", "A shell's centre is the mean energy of the middle 80% of its filled states, over all its element's atoms, and its marks are the means around their 10% and 90% points. Its count includes its share of the bonds, so a formally empty shell has one too.", "Energies are from the Fermi level, and states are counted down to −17 eV. A shell may have gaps between its marks, so its centre is a mean and needn't be a level. Weight in a distant band can pull a mark far out, and the centre too.", "Densities of states are of both spins, and are converged to about 5%, except beside narrow peaks and in dips. Those at the Fermi level are averaged over about 0.1 eV, so beside a steep edge they take in its tail.", "The rest of the states lies in shells that aren't named, such as most elements' outer s, or in no orbital, as between the atoms. Most metals' empty p shells aren't projected on, so their neighbours' counts and shares take in part of that weight.", "The empty d shells of Ba and Ca are projected on for the shares, and not for the counts.", "The d shells of Ba and Ca are wide enough to take in part of the neighbours' states, so their weight at the Fermi level can be too high.", "These states are calculated without spin–orbit coupling, which would split Ba 5p."], "caution": "The crystal's structure or ground state is in some doubt; see the notes after the results.", "structure": {"cell": {"a": 3.94, "c": 14.602}, "sites": [["Ba", "2a", 0, 0, 0], ["Ca", "2a", 0, 0, 0.2636], ["Al", "2a", 0, 0, 0.6531]], "relaxed_in": "r²SCAN", "starting_structure": "a calculated one from the Alexandria database"}, "values": {"filled_shells": {"Ba 5p": {"electrons_per_atom": 6.0, "centre_eV": -14.3, "lower_mark_eV": -14.7, "upper_mark_eV": -14.0}, "Al 3p": {"electrons_per_atom": 3.0, "centre_eV": -1.2, "lower_mark_eV": -3.0, "upper_mark_eV": -0.4}}, "states_at_the_fermi_level_per_eV_per_atom": 0.36, "mean_states_per_eV_per_atom_in_ranges_from_the_fermi_level": {"−1.5 to 0 eV": 0.75, "−0.3 to 0 eV": 0.51, "0 to 0.3 eV": 0.55, "0 to 1.5 eV": 0.95}, "shares_at_the_fermi_level_percent": {"Al 3p": 34, "Ba 5d": 28, "Ca 3d": 20, "the rest": 18}, "states_at_the_fermi_level_per_eV_per_atom_of_its_element": {"Ba 5d": 0.3, "Ca 3d": 0.21, "Al 3p": 0.36}}, "ground_state": {"method": "r²SCAN", "program": "our DFT code", "energy_above_hull_meV_per_atom": 75, "magnetic_order": "antiferromagnetic"}, "notes_on_the_results": {"notes": ["Within 1.5 eV of the Fermi level the density of states, per eV and atom and averaged over about 0.1 eV, is highest (1.47) at the upper end of that range. Within 1.5 eV of the Fermi level it is lowest (0.33) at −0.05 eV.", "The remaining notes are on the crystal's structure and ground state.", "Only some starts reach its moments, and DFT often gives such a metal moments that the real one lacks, so this one's may not be real."]}, "run_times": {"this_property": ["Our DFT code, r²SCAN single point with density of states, 4 runs (6 atoms, 7×7×7 k-mesh, 2,028-point k-mesh for the density of states, spin-polarised): 77 to 98 s each on 16 vCPUs (AMD EPYC), summing to 5.9 min.", "Of these, the runs added for the analysis of the shells (methods run: r²SCAN) used 47 vCPU-minutes.", "Of these, the runs added for the analysis of the Fermi level (methods run: r²SCAN) used 48 vCPU-minutes.", "A calculation may also rest on runs that weren't added for it."]}}